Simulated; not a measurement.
{"formula": "Ca3InP3", "space_group": "Pnma", "property": "self-trapping of a carrier as a small polaron", "of": {"carrier": "hole"}, "method": {"name": "r²SCAN supercell at one k-point, searched from several distortions in PBEsol, with the carrier's self-interaction avoided by taking its energy from an orbital of the distorted, neutral cell and its forces from a run with a twentieth of it, and corrected for the cell's size", "program": "VASP 6.6.1, with our DFT code for the permittivities, and pydefect 0.10.1 for the correction", "known_error": "In 34 cases in oxides and halides, of which only three were free holes, it agreed with measurement on whether a carrier traps itself."}, "notes": ["Only a few of the crystal's bonds and sites were distorted, so a trap elsewhere isn't ruled out.", "The remaining notes are on the crystal's structure and ground state.", "The gap in r²SCAN is typically 20 to 30% too narrow, by our tests."], "values": {"trapping_energy_eV": 0.0}, "structure": {"cell": {"a": 12.064, "b": 4.145, "c": 13.512}, "sites": [["Ca", "4c", 0.0665, 0.25, 0.1016], ["Ca", "4c", 0.2698, 0.25, 0.2896], ["Ca", "4c", 0.3471, 0.25, 0.0053], ["In", "4c", 0.0508, 0.25, 0.7], ["P", "4c", 0.0511, 0.25, 0.367], ["P", "4c", 0.1028, 0.25, 0.8865], ["P", "4c", 0.2526, 0.25, 0.6287]], "relaxed_in": "r²SCAN", "starting_structure": "a calculated one from the Materials Project"}, "ground_state": {"method": "r²SCAN", "program": "our DFT code", "energy_above_hull_meV_per_atom": 0, "magnetic_order": "none"}, "notes_on_the_results": {"notes": ["The supercell has 84 atoms, and its images lie 12.1 Å apart. In that cell, at one mean-value k-point, away from Γ, VASP relaxed four starting distortions with PBEsol, in which none bound the hole, and then the likeliest of them with r²SCAN. In r²SCAN, at that k-point, the undistorted cell's highest filled orbital is 80% on P, 14% on Ca and 6% on In, counting only what lies within spheres about the atoms.", "No self-trapped hole was found. Held on a pair of P that were 3.92 Å apart, it costs 0.31 eV more than a free hole at the valence-band top, and is on the verge of spreading out. So the trapping energy is given as 0. A large polaron, wider than the cell, isn't ruled out.", "A starting distortion around a single atom was calculated for P and Ca, and for no other element. A lower state may have been missed, since the starting structures covered two of the three sites of P and two of the three sites of Ca."]}, "run_times": {"this_property": ["Our DFT code, r²SCAN single point (28 atoms, 20 k-points): 23 s on 4 vCPUs (Intel Xeon 6975P-C).", "Our DFT code, r²SCAN DFPT Γ-point phonons, permittivity and Born charges with their ground state (28 atoms, 40 k-points, 176-point k-mesh for the density and further k-points of its own for the field's response): 7.5 min on 16 vCPUs (AMD EPYC).", "pydefect, finite-size charge corrections, 2 runs: 3 to 8 s each on 4 vCPUs (AMD EPYC)."]}}